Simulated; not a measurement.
{"formula": "Ba2Ge", "space_group": "Pnma", "property": "self-trapping of a carrier as a small polaron", "of": {"carrier": "hole"}, "method": {"name": "r²SCAN supercell at one k-point, searched from several distortions in PBEsol, with the carrier's self-interaction avoided by taking its energy from an orbital of the distorted, neutral cell and its forces from a run with a twentieth of it", "program": "VASP 6.6.1, with our DFT code for the permittivities", "known_error": "In 34 cases in oxides and halides, of which only three were free holes, it agreed with measurement on whether a carrier traps itself."}, "notes": ["The supercell has 48 atoms, and its images lie 13.2 Å apart. In that cell, at one mean-value k-point, away from Γ, VASP relaxed three starting distortions with PBEsol, in which none bound the hole, and then the likeliest of them with r²SCAN. In r²SCAN, at that k-point, the undistorted cell's highest filled orbital is 67% on Ge and 33% on Ba, counting only what lies within spheres about the atoms.", "A starting distortion around a single atom was calculated for Ge and Ba."], "caution": "The crystal's structure or ground state is in some doubt; see the notes after the results.", "values": {"trapping_energy_eV": 0.0}, "structure": {"cell": {"a": 8.485, "b": 5.443, "c": 10.143}, "sites": [["Ba", "4c", 0.0173, 0.25, 0.1716], ["Ba", "4c", 0.1466, 0.25, 0.5846], ["Ge", "4c", 0.2491, 0.25, 0.9017]], "relaxed_in": "r²SCAN", "starting_structure": "a measured one from the Crystallography Open Database"}, "ground_state": {"method": "r²SCAN", "program": "our DFT code", "energy_above_hull_meV_per_atom": 0, "magnetic_order": "none"}, "notes_on_the_results": {"notes": ["No self-trapped hole was found. From the likeliest starting structure it spread too far to count as localised in both functionals, even when the forces that it exerts on the atoms were artificially increased. So the trapping energy is given as 0. A large polaron, wider than the cell, isn't ruled out.", "The remaining notes are on the crystal's structure and ground state.", "In r²SCAN, a gap as narrow as this crystal's is often half the real one, or less."]}, "run_times": {"this_property": ["Our DFT code, r²SCAN single point, 2 runs (12 atoms): 12 s (24 k-points) and 19 s (90 k-points) on 4 vCPUs (AMD EPYC).", "Our DFT code, r²SCAN DFPT permittivity and Born charges with their ground state (12 atoms, 24 k-points): 3.1 min on 16 vCPUs (AMD EPYC).", "Our DFT code, r²SCAN DFPT Γ-point phonons with their ground state (12 atoms, 24 k-points): 9.8 min on 16 vCPUs (AMD EPYC)."]}}